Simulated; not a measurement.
{"formula": "LaAuN", "space_group": "P4/nmm", "property": "band gap", "method": {"name": "HSE06, without phonons or spin–orbit coupling, but for the values that name the coupling", "program": "dft", "known_error": "In our tests HSE06 closed several narrow gaps, of up to 0.3 eV, and an optical one of 0.75 eV. A zero can also be false where the real crystal has a lower symmetry."}, "notes": ["The calculation keeps the crystal's symmetry, so it could miss a gap that needs orbitals or charges to order, or atoms to pair."], "structure": {"origin_choice": 2, "cell": {"a": 3.675, "c": 8.161}, "sites": [["La", "2c", 0.25, 0.25, 0.1638], ["Au", "2c", 0.25, 0.25, 0.5781], ["N", "2c", 0.25, 0.25, 0.8674]], "relaxed_in": "r²SCAN", "starting_structure": "a calculated one from the Alexandria database"}, "values": {"band_gap_eV": 0.0, "band_gap_with_spin_orbit_eV": 0.0}, "ground_state": {"method": "r²SCAN", "program": "dft", "energy_above_hull_meV_per_atom": 36, "band_gap_eV": 0.0, "band_gap_with_spin_orbit_eV": 0.0, "magnetic_order": "none"}, "notes_on_the_results": {"notes": ["When HSE06 is made self-consistent with spin–orbit coupling, there is still no gap."]}, "run_times": {"this_property": ["HSE06 single point with band energies (6 atoms, 128 k-points, bands at 4 k-points): 15 s on 16 vCPUs (AMD EPYC).", "r²SCAN+SOC single point with band energies (6 atoms, 256 k-points, with a search for the band edges over many further k-points): 10 s on 16 vCPUs (Intel Xeon).", "HSE06+SOC single point with band energies (6 atoms, 128 k-points, bands at 2 k-points): 74 s on 16 vCPUs (AMD EPYC).", "Together these used 26 vCPU-minutes."]}}